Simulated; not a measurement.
{"step": "CH3CHCH3* → CH3CCH3* + H*", "face": "TiN(100)", "about": "Part of a network of reactions for the thermal atomic layer deposition of TiN on itself. The slab was cut from the crystal at rev-vdW-DF2's lattice (a = 4.230 Å), and is 6.4 Å thick, with its lowest 50% of atoms held and N and Ti outermost. In rev-vdW-DF2 it had the lowest surface energy of 6 endings with the film's own formula, of 6 low-index faces that aren't polar, each in its smallest cell. In rev-vdW-DF2's tests of this slab with Cl, CO and an adatom, a finer k-mesh than the energies' moved an energy of adsorption by up to 0.03 eV (1.4%), a wider cell (where the site was the same) by 0.010 eV (0.5%), and more held layers by 0.12 eV (6.2%), where the percentages are of those energies' mean size. Its low work function can bring the program's warning of density in the vacuum, but 7.5 Å more vacuum moved the energies of NH₃, NH₂ and Br by under 0.001 eV (0.1% of their binding). Vibrations are taken on a rigid slab, so by the reduced mass the stretch of a bond to one of its N, other than H's, can be a quarter or more too low.", "method": "Plane-wave PAW DFT in our DFT code. rev-vdW-DF2 made the structures and vibrations, from starts that learned potentials proposed, and r²SCAN+rVV10, optB88-vdW and RPBE are single points on those structures. optB88-vdW is close kin to rev-vdW-DF2, so their agreement shows little, and RPBE has no dispersion, so it binds large fragments too weakly. A star marks what is adsorbed. Each fragment is alone in its cell on a clean face, where a film that grows is crowded and rough. Energies are electronic, with no zero-point energy unless they say so. The slab is Ti48N48, with its lowest 48 atoms held, in a cell of 1.07 nm² by 22.5 Å, with a dipole correction. Its k-mesh is 2×2 shifted for structures and 3×3 for energies, which are extrapolated from a Gaussian smearing of 0.2 eV. Each energy had a search for lower electronic states. rev-vdW-DF2's also tested for a magnet, and the other methods have spin only where it found one. Wavenumbers are with the slab held still, so by the reduced mass the stretch of a bond to one of its atoms is too low, by up to about half where that atom is much the lighter. Reactants and products are each at their lowest found, and apart, from runs that aren't among those timed here. Atoms count as bonded within 1.22 times the sum of their covalent radii plus 0.1 Å, and hollows of different stacking aren't told apart.", "search": "The learned potential PET-MAD began 18 scans and 40 guesses with the bonds half made, and refined the lowest, which it also tried at 24 other places. Another learned potential climbed from 32 copies of the lowest tops. DFT tried 3 of the lowest paths, and a lower one may exist. Moves between sites and conformers are taken to be faster than the step. One calculator jumped between all these structures, which is the likely cause of any warning on its trajectory's energy.", "known_errors": ["Against 15 barriers of small molecules on Ru, Rh, Ir and NiAl, derived from measurements (three are those of functionals that match molecular beams, one of them RPBE), the mean absolute error was 0.41 eV (46% of the mean size) in rev-vdW-DF2, 0.50 (55%) in r²SCAN+rVV10, 0.35 (39%) in optB88-vdW and 0.16 (18%) in RPBE. On average rev-vdW-DF2 put the 7 from the gas 0.56 eV (77%) too low, the 5 splittings on the surface 0.29 eV (31%) too low and the 3 recombinations 0.28 eV (22%) too high. In rev-vdW-DF2, 29 differences between them of over 0.2 eV (0.87 on average) were 58% off, and 86% had the right sign. So rev-vdW-DF2 missed our pass mark (0.2 eV and 25%, with differences under 50% off and 85% right in sign). RPBE met it. Trends between faces are barely tested. No measured case had a halogen, a precursor or a large ligand, or was on Mo or a silicide.", "A random 162 steps were searched again on PET-MAD alone, about three times as hard and from another seed. In rev-vdW-DF2 its top was over 0.1 eV lower (about 14% of a typical barrier) in 24, and that much higher in 11. Only 10 of the lower ones were converged saddles that lead to the products, and those were at most 0.5 eV lower.", "As a test of the program alone, VASP made r²SCAN+rVV10 single points on the same structures for 1099 steps of smaller fragments without spin. Its barriers differed from our DFT code's by a mean 0.004 eV (0.6% of their mean size), and by at most 0.03."], "outcome": "The top is a saddle that was converged on DFT's forces, with a negative curvature along its mode. DFT relaxations from its two sides gave the structures before and after it. Those could stop at 0.05 eV/Å, so either may be a shelf and no true minimum.", "top_above_the_reactants_eV": {"rev-vdW-DF2": 1.79, "r²SCAN+rVV10": 1.87, "optB88-vdW": 1.75, "RPBE": 1.84, "range": "0.12 eV, 7% of their mean size (0.12 eV without RPBE)"}, "reaction_energy_eV": {"rev-vdW-DF2": 1.39, "r²SCAN+rVV10": 1.44, "optB88-vdW": 1.46, "RPBE": 1.7, "range": "0.31 eV, 21% of their mean size (0.07 eV without RPBE)", "signs": "agree"}, "rates": {"about": "By transition-state theory, at kT/h over the highest in free energy of the top and the two sides, with no tunnelling, diffusion or count of equivalent paths. Where two fragments meet, a constant is per site, and is to be multiplied by both coverages. The adsorbate's atoms vibrate harmonically on a rigid slab, with imaginary modes and those under 50 cm⁻¹ raised to that, which understates the entropy of what is loosely bound.", "°C": [200, 300, 400], "forward": {"rev-vdW-DF2_zero_point_change_to_the_top_eV": -0.2, "rev-vdW-DF2_prefactor_over_the_top_at_300_°C_per_s": "1.1e+13", "log10_rate_constant_per_s": {"rev-vdW-DF2": [-4.0, -1.0, 1.2], "r²SCAN+rVV10": [-4.9, -1.7, 0.6], "optB88-vdW": [-3.7, -0.7, 1.5], "RPBE": [-4.9, -1.9, 0.3], "range": [1.2, 1.2, 1.2], "range_without_RPBE": [1.2, 1.0, 0.9]}}, "backward": {"rev-vdW-DF2_zero_point_change_to_the_top_eV": -0.09, "rev-vdW-DF2_prefactor_over_the_top_at_300_°C_per_s": "8.5e+13", "log10_rate_constant_per_s": {"rev-vdW-DF2": [10.6, 11.3, 11.7], "r²SCAN+rVV10": [10.3, 11.0, 11.5], "optB88-vdW": [11.6, 12.1, 12.5], "RPBE": [13.0, 13.1, 13.1], "range": [2.7, 2.1, 1.6], "range_without_RPBE": [1.3, 1.1, 1.0]}}}, "in_rev-vdW-DF2": {"apart": {"CH3CHCH3*": "C to 1 Ti", "CH3CCH3*": "C to 1 N and 1 Ti", "H*": "H to 1 Ti"}, "along_the_path": {"before": {"eV_against_the_top_on_the_structures_mesh": -1.77, "parting_C5–H6_Å": 1.11, "bonded": "C to 1 Ti"}, "top": {"eV_against_the_top_on_the_structures_mesh": 0.0, "parting_C5–H6_Å": 2.29, "bonded": "C to 1 Ti; H to 1 Ti"}, "after": {"eV_against_the_top_on_the_structures_mesh": -0.03, "parting_C5–H6_Å": 2.86, "bonded": "C to 1 Ti; H to 1 Ti"}}, "at_the_top": {"bonds_to_the_slab_Å": {"C5–Ti(s)": [2.12], "H6–Ti(s)": [1.81]}, "own_bonds_Å": {"C1–C5": 1.49, "C5–C7": 1.49}, "bader_charge_e": -0.78, "bader_charges_e": {"C1": 0.01, "C5": -0.32, "C7": 0.01}, "work_function_eV": {"clean": 3.17, "with_it": 3.49}, "d_band_centre_of_the_bonded_atoms_when_clean_eV": 0.79, "largest_move_of_a_slab_atom_Å": 0.23, "wavenumbers_cm-1": "290i 82 101 118 183 196 249 251 400 485 488 835 860 958 968 1128 1135 1304 1313 1376 1386 1402 1415 1434 2863 2867 2904 2908 2934 2935", "structure_Å": "C1 0.00 0.00 2.95; H2 0.98 -0.39 3.29; H3 -0.57 0.29 3.84; H4 0.22 0.91 2.36; C5 -0.66 -1.06 2.13; H6 -2.56 0.20 1.87; C7 -1.38 -2.08 2.94; H8 -1.87 -1.66 3.85; H9 -0.65 -2.83 3.29; H10 -2.14 -2.63 2.36; Ti(s) -0.25 -1.33 0.07; Ti(s) -2.68 0.28 0.07"}}, "run_times": ["a search for a fragment's poses with the learned potential PET-MAD (106 atoms): 278 s on 16 vCPUs (AMD EPYC).", "a search for a step's saddles with the learned potential PET-MAD (106 atoms): 1,464 s on 16 vCPUs (Intel Xeon).", "rev-vdW-DF2 search for a saddle and its ends in our DFT code, with the learned potential PET-MAD choosing the steps, 2 runs (106 atoms): 394 to 2,008 s each on 16 vCPUs (AMD EPYC, Intel Xeon).", "rev-vdW-DF2 relaxation of a slab in our DFT code (96 atoms): 72 s on 16 vCPUs (Intel Xeon).", "rev-vdW-DF2 single point on a slab in our DFT code, with a search for lower electronic states, 3 runs (96 to 106 atoms): 50 to 523 s each on 16 vCPUs (AMD EPYC, Intel Xeon).", "r²SCAN+rVV10 single point on a slab in our DFT code, with a search for lower electronic states, 2 runs (96 to 106 atoms): 131 to 282 s each on 16 vCPUs (AMD EPYC, Intel Xeon).", "optB88-vdW single point on a slab in our DFT code, with a search for lower electronic states, 2 runs (96 to 106 atoms): 83 to 105 s each on 16 vCPUs (Intel Xeon).", "RPBE single point on a slab in our DFT code, with a search for lower electronic states, 2 runs (96 to 106 atoms): 46 to 47 s each on 16 vCPUs (AMD EPYC, Intel Xeon).", "searches for saddles and their ends with a learned potential, and not DFT (106 atoms): 30 s on one shared H100.", "rev-vdW-DF2 force constants of an adsorbate by finite differences in our DFT code, 2 runs (106 atoms): 306 to 470 s each on 16 vCPUs (AMD EPYC)."]}